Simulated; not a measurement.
{"material": "amorphous SiO₂/largely crystalline HfO₂ with an oxide layer of Po", "family": "dipole layers between amorphous silica and largely crystalline hafnia", "design": {"dopant": "Po", "codopant": null, "share": 50}, "added_cations_1e14_per_cm2": {"Po": 7.26}, "method": "Learned potentials made this structure. NEP89 quenched the two films, and PET-MAD relaxed them, and then, with every mass set to 25 u, melted the middle of the stack at 5000 K, held it at 3200 K for 4.5 ps, cooled it to 1400 K in 9 ps and then to 100 K, and relaxed it. r²SCAN at 500 eV (PAW, Γ point, dipole correction) then relaxed it for up to 12 steps, towards 0.12 eV/Å. Atoms tagged 0 stayed where the potentials put them, and those tagged 2 moved as one body. The undoped stacks' and crystalline oxides' values were calculated beforehand in the DFT code, with the same PAW files. A threshold shift is the vacuum step of a blank, which is the same stack with a layer of HfO₂, less this stack's.", "check_against_measurements": "This method missed its check: for six elements, differences between mean shifts were 0.32 V off, where 0.25 was allowed and predicting no change gives 0.44. That supports a large change's direction, and not its size. The other quantities are unchecked. No measured shift was compared for Po.", "limits": "There is no silicon channel, gate metal or fixed charge, and the layer was put at the interface by hand. The potentials have no explicit long-range electrostatics. PET-MAD's energies favour large dipoles more than r²SCAN's do, so it probably exaggerates differences between layers. The slab's free faces can set its gap. The melt's height is fixed by an assumed volume for each oxide, which the added thickness mostly repeats.", "note": "This is one small glass. Its step scatters from glass to glass by 0.6 to 1.2 V, depending on the layer, so only the mean of many is a prediction. A state's shares are as the DFT code divides it among the atoms, and another division would give other shares.", "zero_of_the_shifts": "The blank only adds HfO₂ to HfO₂, which should shift nothing, yet its vacuum step lies 0.26 ± 0.05 V from that of the stack with no layer, for an unknown cause. So the zero of these shifts is unsure by about that much, and those from the blank were mostly more negative than the measured ones.", "threshold_shift_of_all_cells_V": {"mean": -0.785, "standard_error": 0.059, "cells": 126, "mean_from_the_stack_with_no_layer": -0.517}, "r2SCAN": {"vacuum_step_hafnia_less_silica_eV": -1.427, "slab_gap_eV": 2.935, "highest_filled_state_shares": {"O": 0.95, "Si": 0.01, "Hf": 0.04, "Po": 0.0}, "lowest_empty_state_shares": {"O": 0.49, "Si": 0.02, "Hf": 0.02, "Po": 0.47}, "threshold_shift_V": -0.001, "largest_force_left_eV_per_angstrom": 0.246, "dopants": {"Po": {"effective_coordination_number": 4.01, "oxygen_bond_angstrom": 2.12, "share_of_its_oxygens_on_Si": 0.3, "share_of_its_oxygens_on_Hf": 0.59}}, "Si_O_Si_bridges": 40, "oxygens_on_one_Si": 16, "O_O_bonds": 0}, "structure_from_the_learned_potentials": {"cell_angstrom": [10.5, 10.5, 30.0], "elements": "O Si Si Si O O O Si O O O Si Si O Si O Si Si Si O Si O O Si O O O Si Si O O O O O Si O O Si O O Si O O O O Si O O Si O O O O Si O Si O O O Si Si O O Si O O O O O O O O O O O O O O O Hf O O O Hf O O O Hf O O Hf O Hf O O O O Hf O O O Hf O O Hf O O Hf Hf Hf O O O Hf O Hf O O O O O Hf Hf Hf Hf O O O Hf Hf O O Hf O O O Hf Hf Hf O Hf O O O Po O O O O Po Po O Po Po Po O O O O O O Po O O O O O Po", "tags": "001111000001101110010001101001100011101001111100110101001111100011011110122121111112121212212111211222211221211221212212121221111222122211212221111111111111111111111111", "positions_angstrom": [[3.377, 3.662, 6.045], [4.443, 4.417, 7.029], [7.227, 6.653, 9.166], [5.723, 9.197, 11.971], [7.199, 9.373, 11.282], [0.611, 7.987, 15.447], [4.053, 10.207, 8.494], [3.452, 9.07, 7.491], [10.32, 10.194, 5.858], [0.429, 7.787, 7.142], [9.6, 4.135, 7.356], [2.882, 9.207, 16.991], [4.704, 0.404, 9.805], [0.727, 4.237, 5.401], [9.154, 5.68, 12.998], [4.578, 9.833, 11.024], [0.421, 7.777, 11.606], [1.226, 7.245, 8.49], [0.24, 4.218, 8.475], [3.779, 9.243, 18.316], [5.361, 7.169, 6.973], [0.87, 9.965, 8.313], [9.397, 2.346, 5.368], [8.548, 9.071, 10.446], [0.513, 1.418, 10.175], [4.699, 8.564, 6.587], [8.524, 2.197, 10.58], [9.644, 3.925, 5.77], [10.428, 0.563, 8.988], [7.081, 0.84, 19.188], [9.104, 10.244, 9.505], [4.219, 6.012, 6.906], [7.773, 5.666, 8.001], [6.551, 6.678, 5.981], [1.0, 2.364, 13.597], [3.916, 1.797, 10.074], [10.243, 3.925, 9.939], [0.819, 9.331, 6.813], [1.472, 0.834, 13.658], [2.749, 7.837, 8.328], [1.814, 3.294, 6.248], [8.355, 7.763, 9.509], [6.523, 2.092, 12.255], [5.496, 7.608, 12.184], [5.837, 5.044, 12.9], [2.211, 6.586, 17.572], [6.019, 4.172, 6.636], [0.948, 5.666, 8.586], [6.911, 2.104, 10.658], [6.069, 3.358, 10.071], [9.992, 1.498, 7.735], [3.247, 9.92, 15.516], [1.41, 1.772, 5.837], [4.432, 3.355, 9.981], [2.364, 9.515, 6.362], [7.235, 5.285, 6.491], [9.356, 5.569, 14.617], [3.713, 4.182, 11.174], [0.841, 7.71, 10.039], [10.09, 2.601, 10.83], [6.445, 6.289, 12.103], [4.112, 3.984, 8.554], [5.928, 7.349, 8.501], [10.37, 1.303, 6.154], [6.778, 5.962, 10.545], [2.246, 3.349, 13.981], [1.483, 3.366, 7.846], [9.62, 8.79, 11.646], [6.292, 0.849, 9.775], [7.871, 6.687, 12.821], [8.323, 8.502, 16.188], [8.346, 4.826, 5.375], [1.723, 1.45, 20.963], [3.442, 5.157, 22.815], [10.441, 10.406, 22.812], [6.626, 8.594, 18.592], [6.941, 7.684, 22.624], [8.914, 0.948, 12.966], [10.084, 10.17, 15.118], [3.215, 7.947, 20.497], [2.865, 3.988, 19.807], [5.273, 1.105, 20.977], [9.624, 8.818, 19.12], [10.442, 3.683, 24.2], [0.827, 7.278, 18.118], [8.69, 2.389, 24.572], [8.842, 1.048, 20.954], [1.692, 1.02, 23.094], [1.433, 9.893, 17.269], [5.191, 7.642, 24.58], [3.442, 3.682, 24.197], [10.334, 5.368, 19.465], [5.194, 1.019, 23.094], [4.999, 6.438, 20.98], [3.86, 1.369, 18.778], [5.622, 8.687, 15.764], [3.44, 2.431, 22.611], [7.662, 1.534, 17.342], [2.007, 5.133, 16.922], [1.696, 4.83, 24.631], [3.442, 10.404, 22.809], [8.692, 6.275, 23.112], [1.691, 2.389, 24.565], [5.049, 8.972, 20.576], [4.57, 5.002, 19.391], [8.692, 10.086, 24.628], [10.443, 5.159, 22.819], [0.099, 7.386, 20.199], [10.441, 8.939, 24.207], [1.43, 9.453, 14.359], [6.518, 6.012, 19.093], [5.192, 2.388, 24.566], [10.434, 2.434, 22.613], [3.545, 2.254, 20.471], [5.192, 4.828, 24.63], [6.595, 7.599, 20.422], [10.433, 7.686, 22.626], [8.689, 7.643, 24.586], [3.271, 6.602, 18.869], [6.94, 2.432, 22.612], [8.719, 3.814, 20.841], [8.691, 1.022, 23.097], [7.113, 2.359, 20.488], [5.194, 6.271, 23.108], [6.943, 3.681, 24.2], [7.402, 0.714, 15.21], [1.534, 8.915, 20.387], [4.792, 4.332, 17.54], [5.222, 0.143, 15.238], [3.442, 8.938, 24.204], [6.944, 5.158, 22.816], [1.693, 10.084, 24.625], [8.291, 5.051, 19.206], [5.191, 10.084, 24.626], [1.689, 7.643, 24.578], [8.694, 4.83, 24.632], [10.219, 8.843, 17.002], [5.243, 10.468, 19.077], [6.942, 8.937, 24.206], [10.408, 6.332, 12.201], [1.692, 6.272, 23.108], [6.943, 10.404, 22.812], [3.44, 7.682, 22.623], [8.691, 5.686, 17.327], [6.715, 7.472, 16.855], [5.783, 9.984, 13.383], [2.921, 7.628, 16.558], [5.837, 0.574, 17.114], [5.421, 3.561, 20.452], [0.39, 3.694, 20.618], [8.391, 9.77, 14.09], [1.456, 8.462, 12.642], [3.417, 3.511, 16.302], [8.04, 2.653, 13.741], [9.908, 4.409, 16.188], [8.286, 3.149, 16.171], [10.236, 2.773, 14.594], [9.332, 0.461, 17.687], [8.719, 4.215, 12.435], [1.763, 6.464, 21.05], [7.544, 3.226, 18.644], [4.342, 3.591, 13.148], [10.464, 2.544, 18.997], [4.175, 4.75, 14.892], [8.532, 6.744, 20.746], [0.4, 2.824, 12.176], [4.667, 2.073, 15.077], [10.348, 0.446, 19.595]]}, "structure_after_r2SCAN": {"cell_angstrom": [10.5, 10.5, 30.0], "elements": "O Si Si Si O O O Si O O O Si Si O Si O Si Si Si O Si O O Si O O O Si Si O O O O O Si O O Si O O Si O O O O Si O O Si O O O O Si O Si O O O Si Si O O Si O O O O O O O O O O O O O O O Hf O O O Hf O O O Hf O O Hf O Hf O O O O Hf O O O Hf O O Hf O O Hf Hf Hf O O O Hf O Hf O O O O O Hf Hf Hf Hf O O O Hf Hf O O Hf O O O Hf Hf Hf O Hf O O O Po O O O O Po Po O Po Po Po O O O O O O Po O O O O O Po", "tags": "001111000001101110010001101001100011101001111100110101001111100011011110122121111112121212212111211222211221211221212212121221111222122211212221111111111111111111111111", "positions_angstrom": [[3.377, 3.662, 6.045], [4.443, 4.417, 7.029], [7.233, 6.654, 9.16], [5.732, 9.149, 11.963], [7.22, 9.341, 11.311], [0.674, 7.897, 15.446], [4.053, 10.207, 8.494], [3.452, 9.07, 7.491], [10.32, 10.194, 5.858], [0.429, 7.787, 7.142], [9.6, 4.135, 7.356], [2.869, 9.053, 17.046], [4.719, 0.386, 9.801], [0.727, 4.237, 5.401], [9.172, 5.599, 13.029], [4.602, 9.788, 10.998], [0.423, 7.709, 11.605], [1.226, 7.245, 8.49], [0.24, 4.218, 8.475], [3.794, 9.031, 18.358], [5.361, 7.169, 6.973], [0.87, 9.965, 8.313], [9.397, 2.346, 5.368], [8.566, 9.051, 10.458], [0.537, 1.423, 10.158], [4.699, 8.564, 6.587], [8.532, 2.18, 10.607], [9.644, 3.925, 5.77], [10.428, 0.563, 8.988], [7.136, 0.614, 19.167], [9.124, 10.245, 9.551], [4.219, 6.012, 6.906], [7.773, 5.666, 8.001], [6.551, 6.678, 5.981], [1.039, 2.266, 13.581], [3.939, 1.78, 10.097], [10.244, 3.918, 9.944], [0.819, 9.331, 6.813], [1.493, 0.727, 13.634], [2.749, 7.837, 8.328], [1.814, 3.294, 6.248], [8.36, 7.769, 9.494], [6.531, 2.063, 12.27], [5.515, 7.557, 12.184], [5.869, 4.971, 12.874], [2.239, 6.407, 17.551], [6.019, 4.172, 6.636], [0.948, 5.666, 8.586], [6.916, 2.088, 10.672], [6.077, 3.344, 10.08], [9.992, 1.498, 7.735], [3.236, 9.829, 15.6], [1.41, 1.772, 5.837], [4.439, 3.348, 9.978], [2.364, 9.515, 6.362], [7.235, 5.285, 6.491], [9.439, 5.461, 14.638], [3.732, 4.152, 11.191], [0.828, 7.698, 10.039], [10.104, 2.587, 10.825], [6.47, 6.239, 12.107], [4.112, 3.984, 8.554], [5.928, 7.349, 8.501], [10.37, 1.303, 6.154], [6.827, 5.952, 10.549], [2.304, 3.212, 13.965], [1.483, 3.366, 7.846], [9.62, 8.726, 11.671], [6.307, 0.831, 9.786], [7.882, 6.61, 12.881], [8.353, 8.275, 16.158], [8.346, 4.826, 5.375], [1.749, 1.224, 20.919], [3.486, 4.918, 22.786], [10.485, 10.167, 22.783], [6.656, 8.385, 18.55], [6.985, 7.445, 22.596], [8.905, 0.821, 12.945], [10.1, 10.043, 15.094], [3.254, 7.741, 20.481], [2.889, 3.763, 19.781], [5.314, 0.877, 20.944], [9.654, 8.618, 19.137], [10.486, 3.444, 24.172], [0.84, 7.068, 18.092], [8.734, 2.15, 24.543], [8.902, 0.816, 20.924], [1.735, 0.781, 23.066], [1.426, 9.726, 17.403], [5.235, 7.403, 24.552], [3.486, 3.443, 24.169], [10.364, 5.131, 19.455], [5.237, 0.78, 23.066], [5.03, 6.217, 20.948], [3.885, 1.14, 18.76], [5.662, 8.543, 15.721], [3.484, 2.192, 22.583], [7.71, 1.33, 17.329], [2.037, 4.961, 16.87], [1.739, 4.59, 24.603], [3.485, 10.165, 22.78], [8.736, 6.036, 23.083], [1.735, 2.15, 24.537], [5.106, 8.748, 20.571], [4.597, 4.791, 19.384], [8.736, 9.847, 24.6], [10.486, 4.92, 22.79], [0.133, 7.151, 20.191], [10.485, 8.7, 24.179], [1.465, 9.348, 14.354], [6.553, 5.809, 19.068], [5.236, 2.149, 24.538], [10.478, 2.195, 22.585], [3.581, 2.032, 20.444], [5.236, 4.589, 24.602], [6.632, 7.382, 20.399], [10.477, 7.447, 22.597], [8.733, 7.404, 24.558], [3.301, 6.388, 18.842], [6.984, 2.193, 22.584], [8.745, 3.586, 20.835], [8.735, 0.783, 23.069], [7.161, 2.126, 20.47], [5.238, 6.032, 23.08], [6.987, 3.442, 24.171], [7.431, 0.539, 15.211], [1.561, 8.701, 20.388], [4.843, 4.174, 17.504], [5.225, 0.018, 15.254], [3.486, 8.698, 24.175], [6.988, 4.918, 22.788], [1.737, 9.845, 24.597], [8.319, 4.836, 19.205], [5.234, 9.845, 24.598], [1.733, 7.404, 24.55], [8.737, 4.591, 24.604], [10.218, 8.685, 17.012], [5.288, 10.255, 19.073], [6.986, 8.698, 24.178], [10.396, 6.268, 12.196], [1.736, 6.033, 23.08], [6.986, 10.165, 22.783], [3.483, 7.443, 22.595], [8.71, 5.485, 17.328], [6.715, 7.312, 16.808], [5.751, 9.923, 13.375], [2.942, 7.487, 16.57], [5.862, 0.423, 17.113], [5.462, 3.338, 20.406], [0.414, 3.449, 20.594], [8.428, 9.67, 14.072], [1.474, 8.365, 12.642], [3.496, 3.397, 16.243], [8.099, 2.534, 13.745], [9.932, 4.256, 16.197], [8.324, 2.97, 16.132], [10.281, 2.644, 14.591], [9.366, 0.238, 17.659], [8.725, 4.131, 12.49], [1.806, 6.238, 21.009], [7.602, 3.008, 18.623], [4.391, 3.524, 13.116], [10.526, 2.317, 18.969], [4.235, 4.67, 14.861], [8.571, 6.516, 20.725], [0.41, 2.765, 12.183], [4.772, 1.982, 15.032], [10.415, 0.215, 19.589]]}, "run_times": ["melt and quench of 2 cells with the learned potential PET-MAD, 64 runs (168 atoms): 2,073 to 5,626 s each on 4 vCPUs (AMD EPYC, Intel Xeon).", "r²SCAN relaxation, 128 runs (168 atoms): 518 to 2,267 s each on 16 vCPUs (AMD EPYC, Intel Xeon).", "HSE06 single point, 4 runs (168 atoms): 678 to 897 s each on 16 vCPUs (AMD EPYC)."]}